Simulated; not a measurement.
{"formula": "Ba(SCN)2", "space_group": "C2/c", "property": "infrared spectrum", "method": {"name": "r²SCAN, from the harmonic vibrations at Γ and the Born charges", "program": "dft", "known_error": "In our tests of r²SCAN on 200 measured infrared and Raman lines of 41 crystals, half of the frequencies were within 1.6% and nine in ten within 7%, soft ones worst, but no intensity was compared with a measurement."}, "notes": ["By symmetry, the optical modes are 10Ag + 11Bg, seen in Raman spectra alone; and 9Au + 9Bu, seen in infrared spectra alone.", "Only a few kinds of bond are examined in naming a mode's motion, so it may also stretch others.", "The lines are at their harmonic, transverse frequencies. Stability away from Γ wasn't calculated. Intensities are areas, averaged over directions and for a mole of the formula as it's written. A relative one has the largest as 100, and is null where symmetry forbids the line. Brackets give the direction of the field that is absorbed. Only the main shares of the kinetic energy are given.", "The remaining notes are on the crystal's structure and ground state.", "The gap in r²SCAN is typically 20 to 30% too narrow, by our tests."], "structure": {"cell": {"a": 10.443, "b": 6.86, "c": 8.541, "beta": 89.56}, "sites": [["Ba", "4e", 0, 0.1036, 0.25], ["C", "8f", 0.1204, 0.356, 0.6073], ["N", "8f", 0.0626, 0.2223, 0.5578], ["S", "8f", 0.2011, 0.4617, 0.1777]], "relaxed_in": "r²SCAN", "starting_structure": "a calculated one from the Materials Project"}, "values": {"infrared_active_lines": 18, "strongest_line_cm-1": 2098, "its_intensity_km_per_mol": 1461, "total_intensity_km_per_mol": 2964, "highest_polar_longitudinal_frequency_cm-1": 2130, "lines": [{"frequency_cm-1": 27, "symmetry": "Bu (⊥ b)", "relative_intensity": 0, "raman_active": false, "kinetic_energy": "S 71%, Ba 24%"}, {"frequency_cm-1": 33, "symmetry": "Bg", "relative_intensity": null, "raman_active": true, "kinetic_energy": "Ba 79%, S 18%"}, {"frequency_cm-1": 43, "symmetry": "Ag", "relative_intensity": null, "raman_active": true, "kinetic_energy": "S 71%, Ba 18%", "motion": "shifts SCN groups"}, {"frequency_cm-1": 53, "symmetry": "Bg", "relative_intensity": null, "raman_active": true, "kinetic_energy": "S 89%", "motion": "shifts SCN groups"}, {"frequency_cm-1": 59, "symmetry": "Au (∥ b)", "relative_intensity": 0, "raman_active": false, "kinetic_energy": "S 90%", "motion": "shifts SCN groups"}, {"frequency_cm-1": 61, "symmetry": "Ag", "relative_intensity": null, "raman_active": true, "kinetic_energy": "Ba 61%, S 34%"}, {"frequency_cm-1": 86, "symmetry": "Bg", "relative_intensity": null, "raman_active": true, "kinetic_energy": "N 43%, S 33%, C 18%", "motion": "shifts SCN groups"}, {"frequency_cm-1": 106, "symmetry": "Bu (⊥ b)", "relative_intensity": 7, "raman_active": false, "kinetic_energy": "N 38%, Ba 35%, C 15%"}, {"frequency_cm-1": 108, "symmetry": "Bg", "relative_intensity": null, "raman_active": true, "kinetic_energy": "Ba 62%, N 25%"}, {"frequency_cm-1": 108, "symmetry": "Au (∥ b)", "relative_intensity": 0, "raman_active": false, "kinetic_energy": "N 39%, S 38%, C 23%", "motion": "shifts SCN groups"}, {"frequency_cm-1": 114, "symmetry": "Ag", "relative_intensity": null, "raman_active": true, "kinetic_energy": "N 56%, C 22%, S 21%", "motion": "shifts SCN groups"}, {"frequency_cm-1": 124, "symmetry": "Bu (⊥ b)", "relative_intensity": 1, "raman_active": false, "kinetic_energy": "S 46%, N 27%, C 20%", "motion": "shifts SCN groups"}, {"frequency_cm-1": 130, "symmetry": "Ag", "relative_intensity": null, "raman_active": true, "kinetic_energy": "N 42%, S 37%, C 18%", "motion": "shifts SCN groups"}, {"frequency_cm-1": 135, "symmetry": "Au (∥ b)", "relative_intensity": 10, "raman_active": false, "kinetic_energy": "Ba 39%, S 25%, N 23%"}, {"frequency_cm-1": 142, "symmetry": "Bg", "relative_intensity": null, "raman_active": true, "kinetic_energy": "N 31%, Ba 29%, S 28%"}, {"frequency_cm-1": 157, "symmetry": "Bg", "relative_intensity": null, "raman_active": true, "kinetic_energy": "S 73%, Ba 16%", "motion": "shifts SCN groups"}, {"frequency_cm-1": 159, "symmetry": "Ag", "relative_intensity": null, "raman_active": true, "kinetic_energy": "S 82%"}, {"frequency_cm-1": 169, "symmetry": "Bu (⊥ b)", "relative_intensity": 1, "raman_active": false, "kinetic_energy": "S 64%, N 26%", "motion": "turns SCN groups"}, {"frequency_cm-1": 176, "symmetry": "Au (∥ b)", "relative_intensity": 0, "raman_active": false, "kinetic_energy": "S 65%, N 31%", "motion": "turns SCN groups"}, {"frequency_cm-1": 177, "symmetry": "Bg", "relative_intensity": null, "raman_active": true, "kinetic_energy": "N 69%, C 26%", "motion": "turns SCN groups"}, {"frequency_cm-1": 182, "symmetry": "Bu (⊥ b)", "relative_intensity": 8, "raman_active": false, "kinetic_energy": "N 59%, C 22%, Ba 16%", "motion": "turns SCN groups"}, {"frequency_cm-1": 194, "symmetry": "Ag", "relative_intensity": null, "raman_active": true, "kinetic_energy": "N 68%, C 23%", "motion": "turns SCN groups"}, {"frequency_cm-1": 225, "symmetry": "Au (∥ b)", "relative_intensity": 2, "raman_active": false, "kinetic_energy": "N 69%, C 27%", "motion": "turns SCN groups"}, {"frequency_cm-1": 485, "symmetry": "Bu (⊥ b)", "relative_intensity": 1, "raman_active": false, "kinetic_energy": "C 72%, N 22%", "motion": "bends SCN groups"}, {"frequency_cm-1": 488, "symmetry": "Bg", "relative_intensity": null, "raman_active": true, "kinetic_energy": "C 71%, N 24%", "motion": "bends SCN groups"}, {"frequency_cm-1": 491, "symmetry": "Au (∥ b)", "relative_intensity": 0, "raman_active": false, "kinetic_energy": "C 73%, N 19%", "motion": "bends SCN groups"}, {"frequency_cm-1": 497, "symmetry": "Bu (⊥ b)", "relative_intensity": 2, "raman_active": false, "kinetic_energy": "C 70%, N 26%", "motion": "bends SCN groups"}, {"frequency_cm-1": 499, "symmetry": "Ag", "relative_intensity": null, "raman_active": true, "kinetic_energy": "C 73%, N 20%", "motion": "bends SCN groups"}, {"frequency_cm-1": 499, "symmetry": "Ag", "relative_intensity": null, "raman_active": true, "kinetic_energy": "C 70%, N 25%", "motion": "bends SCN groups"}, {"frequency_cm-1": 501, "symmetry": "Au (∥ b)", "relative_intensity": 0, "raman_active": false, "kinetic_energy": "C 67%, N 29%", "motion": "bends SCN groups"}, {"frequency_cm-1": 501, "symmetry": "Bg", "relative_intensity": null, "raman_active": true, "kinetic_energy": "C 71%, N 24%", "motion": "bends SCN groups"}, {"frequency_cm-1": 806, "symmetry": "Bu (⊥ b)", "relative_intensity": 0, "raman_active": false, "kinetic_energy": "S 42%, N 39%, C 19%", "motion": "stretches C–S"}, {"frequency_cm-1": 806, "symmetry": "Au (∥ b)", "relative_intensity": 0, "raman_active": false, "kinetic_energy": "S 42%, N 39%, C 19%", "motion": "stretches C–S"}, {"frequency_cm-1": 807, "symmetry": "Ag", "relative_intensity": null, "raman_active": true, "kinetic_energy": "S 42%, N 39%, C 20%", "motion": "stretches C–S"}, {"frequency_cm-1": 807, "symmetry": "Bg", "relative_intensity": null, "raman_active": true, "kinetic_energy": "S 42%, N 39%, C 19%", "motion": "stretches C–S"}, {"frequency_cm-1": 2085, "symmetry": "Ag", "relative_intensity": null, "raman_active": true, "kinetic_energy": "C 61%, N 39%", "motion": "stretches C–N"}, {"frequency_cm-1": 2088, "symmetry": "Bg", "relative_intensity": null, "raman_active": true, "kinetic_energy": "C 61%, N 38%", "motion": "stretches C–N"}, {"frequency_cm-1": 2094, "symmetry": "Bu (⊥ b)", "relative_intensity": 67, "raman_active": false, "kinetic_energy": "C 61%, N 38%", "motion": "stretches C–N"}, {"frequency_cm-1": 2098, "symmetry": "Au (∥ b)", "relative_intensity": 100, "raman_active": false, "kinetic_energy": "C 61%, N 38%", "motion": "stretches C–N"}]}, "ground_state": {"method": "r²SCAN", "program": "dft", "energy_above_hull_meV_per_atom": 135, "magnetic_order": "none"}, "notes_on_the_results": {"notes": ["The Born charges, as means over directions and each element's atoms, are 2.84 for Ba, 0.91 for C, −1.45 for N and −0.88 for S. A line's dipole needn't follow from the mean Born charges, since their principal values run from −0.10 to 2.88 for C, from −2.74 to −0.54 for N and from −1.57 to −0.24 for S."]}, "run_times": {"this_property": ["r²SCAN DFPT Γ-point phonons, permittivity and Born charges with their ground state (14 atoms, 36 k-points, further k-points of its own for the field's response): 29 s on 16 vCPUs (AMD EPYC)."]}}